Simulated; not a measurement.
{"formula": "Am6HfO12", "space_group": "R-3", "property": "electric field gradients and quadrupole couplings", "method": {"name": "r²SCAN", "program": "dft", "known_error": "In our tests on 74 crystals, none a known magnet or with a U, 83 quadrupole couplings lay typically 10% from the measured ones, but small ones can be far off, and in four salts with nearly degenerate d orbitals Fe's Mössbauer splittings were mostly 1.6 to 3 times too large."}, "notes": ["The gradients are for atoms at rest. Vzz is the tensor's principal value of largest size. A coupling is the size of eQVzz/h, for the isotope's tabulated quadrupole moment Q (Stone, IAEA, INDC(NDS)-0833, 2021). A site's number counts its element's sites in the structure's order.", "Spin–orbit coupling is left out, which can move the gradients at and beside Am and Hf. In our tests it moved some heavy elements' by next to nothing, and Bi's in Bi₂Se₃ by over half.", "The gradients are those of the magnetic state, whose order, uneven filling of the orbitals or slight distortion can give a site a gradient or an asymmetry that the structure's symmetry forbids. Where it makes a site's atoms differ, the largest is given. An NQR line leaves out the hyperfine field of that order, which would split it.", "The remaining notes are on the crystal's structure and ground state.", "Nearly all the compounds of Am from which the hull is built are copies of like elements' compounds, so a missing competing phase is likelier than usual.", "A partly filled 5f shell has several states in r²SCAN, and a calculation can end in one that is up to 0.1 eV per atom above the lowest, with another gap and another ranking of the magnetic orders. In our tests against measurement, r²SCAN bound trivalent americium too weakly, by about 0.8 eV for each Am atom, and tetravalent by 0.4. So it can make americium divalent where it really isn't.", "r²SCAN can give a metal moments that are too large, or that the real one lacks, and can choose the wrong order."], "caution": "Some of these results are doubtful; see the notes after them.", "values": {"sites": {"Am": {"Vzz_1e21_V_per_m2": null}, "Hf": {"Vzz_1e21_V_per_m2": 28.2, "asymmetry": 0.0, "isotope": "177Hf", "quadrupole_coupling_size_MHz": 2296, "highest_NQR_line_MHz": 492}, "O1": {"Vzz_1e21_V_per_m2": 0.69, "asymmetry": 0.87, "Vzz_axis": "at 80° to its shortest bond (to Am)", "isotope": "17O", "quadrupole_coupling_size_MHz": 0.427, "highest_NQR_line_MHz": 0.115}, "O2": {"Vzz_1e21_V_per_m2": 1.55, "asymmetry": 0.92, "Vzz_axis": "at 59° to its shortest bond (to Hf)", "isotope": "17O", "quadrupole_coupling_size_MHz": 0.96, "highest_NQR_line_MHz": 0.257}}}, "structure": {"cell": {"a": 10.019, "c": 9.548}, "sites": [["Am", "18f", 0.0491, 0.2574, 0.6557], ["Hf", "3a", 0, 0, 0], ["O", "18f", 0.0336, 0.2247, 0.4012], ["O", "18f", 0.0403, 0.1992, 0.8916]], "relaxed_in": "r²SCAN", "starting_structure": "a guess, made by putting other elements into another crystal's structure, with its cell estimated from like compounds, by learned potentials and a fit to DFT's volumes"}, "ground_state": {"method": "r²SCAN", "program": "dft", "energy_above_hull_meV_per_atom": 0, "magnetic_order": "ferromagnetic"}, "notes_on_the_results": {"notes": ["In 10²¹ V/m², Vzz comes out as −22.9 (asymmetry 0.94) at Am. That isn't given as a value, since the f shell may be partly filled, and this calculation can't be relied on for which of its orbitals are filled.", "By Löwdin's projections, O1's p orbital along the axis of Vzz holds 1.60 electrons, and the two across it 1.61 each on average; O2's p orbital along the axis of Vzz holds 1.63 electrons, and the two across it 1.65 each on average. These counts move charge from anions to cations, so they compare only between sites with like neighbours, and to about 0.03 electron. In our tests an imbalance of under 0.2 electron followed the gradient poorly.", "At Hf, a coarser mesh of k-points may change the gradient by up to a quarter, or by 0.04 × 10²¹ V/m² where it is small.", "Where the asymmetry is near 1, Vzz's sign and axis say little.", "The remaining notes are on the crystal's structure and ground state.", "The ground state's moments on americium are the spins alone, without the orbital moments that spin–orbit coupling brings. The real moments on americium, and their order, may be quite different, or they may vanish.", "r²SCAN puts the filled 5f levels of americium too high and the empty ones too low, which can close a gap, and then makes its magnetic order unreliable. Such salts are usually insulators, so the real crystal may well have a gap."]}, "run_times": {"this_property": ["r²SCAN single point with electric field gradients, 2 runs (19 atoms, spin-polarised): 29 s (325 k-points) and 4.7 min (800 k-points) on 16 vCPUs.", "r²SCAN single point (19 atoms, 324 k-points, spin-polarised): 92 s on 16 vCPUs (Intel Xeon).", "Together these used 1.8 vCPU-hours."]}}